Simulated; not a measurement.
{"conductor": "W (bcc)", "boundary": "Σ19 (116)[1-10] symmetric tilt boundary", "disorientation_deg": 26.5, "series": ["The resistance of grain boundaries in W (bcc): symmetric tilt about [1-10]", "The resistance of the Σ19 (116)[1-10] symmetric tilt boundary in cubic conductors"], "method": "Landauer transmission at zero bias between two semi-infinite perfect crystals, from plane-wave PAW DFT in our DFT code, in r²SCAN, PBEsol, LAK (the meta-GGA of Lebeda, Aschebrock and Kümmel) and PBEsol+SOC (with spin–orbit coupling), all on one structure. The junction's potential comes from a slab of 95 atoms, with about 15 Å or more of each crystal, k-points that span 38 Å or more, a Gaussian smearing of 0.1 eV and no search for lower electronic states. The program then solved that slab again with Fermi–Dirac occupations at 300 K, on k-points that it chose for an error of 1% in the resistance (252 inequivalent ones in r²SCAN, where the table of runs counts the first run's). Each crystal's potential comes from a bulk run of its own. The plane waves fade out smoothly around 330 eV in r²SCAN, 330 eV in PBEsol, 570 eV in LAK and 330 eV in PBEsol+SOC. The conductance per area, G, is averaged over the electrons' energies at 300 K, with the atoms at rest, and is summed over 657 inequivalent k-points in r²SCAN, which the program refined. With G₁ and G₂ the perfect crystals' ballistic conductances, the specific resistance is 1/G − (1/G₁ + 1/G₂)/2, a formula that takes the arriving electrons' directions to be randomised. 1 fΩ m² is 10⁻¹⁵ Ω m².", "structure_found_by": "The clean boundary is flat, ordered and at 0 K. 2,143 trials on interatomic potentials, ranked by the learned potential PET-MAD, proposed its forms. r²SCAN relaxed the best in a periodic bicrystal, whose boundaries are about 13 Å apart, and this is the lowest that ended soundly, or the simplest that ties with it. It was then set between two perfect crystals at r²SCAN's lattice, which were held at the offset of that bicrystal's grains, and r²SCAN relaxed the 19 Å between them again, in a slab with about 7 Å or more of each.", "tests": "On 15 ordered grain boundaries in 11 conductors, 25 Å of each crystal in the slab changed the resistance by at most 0.5%. Relaxing a region about 10 Å thicker around each of those boundaries changed its resistance by at most 2%. As a second code, SIESTA with TBtrans repeated 200 of our smaller ordered boundaries in PBEsol, on the same structures and by the same formula. Of those, 95 had a guest, and 183 were drawn at random. It gave no result on 2 more. Our DFT code's whole resistance differed from SIESTA's by a median 1.3%, and by at most 20%.", "lab_check": "This method missed its lab check. As a share of what measured polycrystals show for each boundary crossed, which is itself uncertain by up to twofold, the median resistance of clean coincidence boundaries was about 90% in Al, 20% in Cu and 20% in Ni. Against less certain measurements it was about 50% in Au and 80% in Mo. Aluminium's coherent twin resisted 9 times as much as in its one measurement, in each of two programs. Earlier studies by this method missed too, as real boundaries in bulk metals resisted more than the calculated ones.", "doubts": ["Some of these results are doubtful; see the notes after them."], "results": {"r²SCAN": {"specific_resistance_fOhm_m2": 1.31, "conductance_per_fOhm_m2": 0.4085, "perfect_crystal's_ballistic_conductance_per_fOhm_m2": 0.877, "percent_of_channels_reflected": 53.4, "program's_estimate_of_the_k_sum's_error_in_the_conductance_percent": 0.7}, "PBEsol": {"specific_resistance_fOhm_m2": 1.19, "conductance_per_fOhm_m2": 0.4482, "perfect_crystal's_ballistic_conductance_per_fOhm_m2": 0.96, "percent_of_channels_reflected": 53.3, "program's_estimate_of_the_k_sum's_error_in_the_conductance_percent": 0.7}, "LAK": {"specific_resistance_fOhm_m2": 1.57, "conductance_per_fOhm_m2": 0.3493, "perfect_crystal's_ballistic_conductance_per_fOhm_m2": 0.773, "percent_of_channels_reflected": 54.8, "program's_estimate_of_the_k_sum's_error_in_the_conductance_percent": 0.7}, "PBEsol+SOC": {"specific_resistance_fOhm_m2": 1.42, "conductance_per_fOhm_m2": 0.3773, "perfect_crystal's_ballistic_conductance_per_fOhm_m2": 0.813, "percent_of_channels_reflected": 53.6, "program's_estimate_of_the_k_sum's_error_in_the_conductance_percent": 0.7}}, "range_across_methods_as_percent_of_their_mean": 27.8, "resistivity_that_one_such_boundary_across_a_line_every_10_nm_would_add_uOhm_cm": {"r²SCAN": 13.1, "PBEsol": 11.9, "LAK": 15.7, "PBEsol+SOC": 14.2}, "copper_calculated_likewise": {"boundary": "Σ5 (210)[001] symmetric tilt boundary", "specific_resistance_fOhm_m2": {"r²SCAN": 0.142, "PBEsol": 0.14, "LAK": 0.146}, "this_boundary's_over_that": {"r²SCAN": 9.2, "PBEsol": 8.5, "LAK": 11}}, "the_boundary": {"about": "In r²SCAN, for the clean boundary in the periodic bicrystal. A bond joins atoms within 3.83 Å. An atom is disturbed if its neighbours lie, as a root mean square, over a tenth of the shortest bond from their places in either grain.", "lattice_constants_A": [3.169, 3.169, 3.169], "energy_J_m2": 2.741, "excess_volume_A3_per_A2": 0.34, "repeat's_area_A2": 31.0, "the_boundary's_plane_is": "no mirror or glide plane", "disturbed_atoms_per_nm2": 32.3, "net_bonds_missing_per_nm2": 12.9, "shortest_distances_A": {"bicrystal": {"W–W": 2.58}, "bulk": {"W–W": 2.74}}}, "its_electrons": {"method": "r²SCAN", "percent_reflected_at_0.15_eV_below_the_Fermi_level_at_it_and_0.15_eV_above": [53, 53, 56], "least_and_most_Bader_charge_e": {"between_the_crystals": {"W": [-0.25, 0.14]}, "in_the_lower_crystal": {"W": 0.01}}}, "structure": {"repeat_in_the_plane_A": [[4.4816, 0.0, 0.0], [0.0, 6.9066, 0.0]], "lower_crystal": {"fills_the_heights_below_A": 3.521, "vectors_A": [[-4.4816, 0.0, 0.0], [0.0, -6.9066, 0.0], [2.2408, 2.181, 0.5141]], "atoms_A": [["W", 1.12, 1.136, 6.349]]}, "atoms_between_A": [["W", 3.361, 4.048, 3.776], ["W", 1.12, 6.226, 4.289], ["W", 3.361, 1.498, 4.805], ["W", 1.12, 3.685, 5.317], ["W", 3.361, 5.864, 5.835], ["W", 1.12, 1.134, 6.351], ["W", 3.361, 3.324, 6.853], ["W", 1.12, 5.497, 7.391], ["W", 3.361, 0.774, 7.89], ["W", 1.12, 2.969, 8.38], ["W", 3.361, 5.139, 8.936], ["W", 1.12, 0.397, 9.435], ["W", 3.361, 2.618, 9.878], ["W", 1.12, 4.784, 10.532], ["W", 3.361, -0.003, 10.977], ["W", 1.12, 2.254, 11.342], ["W", 3.361, 4.483, 12.163], ["W", 1.12, 6.603, 12.716], ["W", 3.361, 1.891, 12.733], ["W", 1.12, 2.167, 14.101], ["W", 3.361, 6.757, 14.31], ["W", 1.12, 4.717, 14.857], ["W", 3.361, 2.538, 15.496], ["W", 1.12, 0.288, 15.936], ["W", 3.361, 5.044, 16.419], ["W", 1.12, 2.884, 17.014], ["W", 3.361, 0.674, 17.47], ["W", 1.12, 5.406, 17.995], ["W", 3.361, 3.229, 18.514], ["W", 1.12, 1.045, 19.024], ["W", 3.361, 5.767, 19.524], ["W", 1.12, 3.593, 20.062], ["W", 3.361, 1.407, 20.562], ["W", 1.12, 6.138, 21.079], ["W", 3.361, 3.955, 21.589], ["W", 1.12, 1.774, 22.113], ["W", 3.361, 6.5, 22.62]], "upper_crystal": {"fills_the_heights_above_A": 22.878, "vectors_A": [[4.4816, 0.0, 0.0], [0.0, 6.9066, 0.0], [-2.2408, -2.181, 0.5141]], "atoms_A": [["W", 3.361, 5.771, 19.536]]}}, "notes_on_the_results": {"doubts": ["In the transmission's longer slab r²SCAN leaves a force of 0.12 eV/Å on a relaxed atom."]}, "run_times": ["r²SCAN relaxation between two leads, in our DFT code (65 atoms): 14 s on one H200.", "r²SCAN transmission in our DFT code (95 atoms): 212 s on one H200.", "PBEsol transmission in our DFT code (95 atoms): 153 s on one H200.", "LAK transmission in our DFT code (95 atoms): 342 s on one H200.", "PBEsol+SOC transmission in our DFT code (95 atoms): 2,545 s on one H200."]}